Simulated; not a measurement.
{"formula": "Y2PdGe", "space_group": "Amm2", "property": "orbital make-up of the electronic states", "method": {"name": "r²SCAN, with Löwdin's projections of the states", "program": "our DFT code", "known_error": "In our tests on 61 crystals, our DFT code and VASP agreed within 0.05 eV on a centre and 1 point on a share nine times in ten, but another choice of orbitals often changes a share by 10 to 60% of itself, and typically moves a centre by 0.1 eV, or by 0.3 for an early metal's d and 0.7 for a metal's p."}, "notes": ["Our DFT code projects the states on free atoms' orbitals, made orthogonal by Löwdin's method, and our own script averages over energy, so counts and shares are approximate.", "A shell's centre is the mean energy of the middle 80% of its filled states, over all its element's atoms, and its marks are the means around their 10% and 90% points. Its count includes its share of the bonds, so a formally empty shell has one too.", "Energies are from the Fermi level, and states are counted down to −12 eV, or −17 for Y 4d, Ge 4s and Ge 4p. A shell may have gaps between its marks, so its centre is a mean and needn't be a level. Weight in a distant band can pull a mark far out, and the centre too.", "Densities of states are of both spins, and are converged to about 5%, except beside narrow peaks and in dips. Those at the Fermi level are averaged over about 0.1 eV, so beside a steep edge they take in its tail.", "The rest of the states lies in shells that aren't named, such as most elements' outer s, or in no orbital, as between the atoms. Most metals' empty p shells aren't projected on, so their neighbours' counts and shares take in part of that weight.", "The d shell of Y is wide enough to take in part of the neighbours' states, so its weight in the filled states and at the Fermi level can be too high."], "structure": {"cell": {"a": 4.296, "b": 3.916, "c": 10.869}, "sites": [["Y", "2a", 0, 0, 0], ["Y", "2b", 0.5, 0, 0.2764], ["Pd", "2a", 0, 0, 0.7181], ["Ge", "2b", 0.5, 0, 0.556]], "relaxed_in": "r²SCAN", "starting_structure": "a calculated one from the Open Quantum Materials Database"}, "values": {"filled_shells": {"Y 4d": {"electrons_per_atom": 1.9, "centre_eV": -2.01, "lower_mark_eV": -5.5, "upper_mark_eV": -0.4}, "Pd 4d": {"electrons_per_atom": 9.3, "centre_eV": -3.37, "lower_mark_eV": -3.9, "upper_mark_eV": -2.4}, "Ge 4s": {"electrons_per_atom": 1.4, "centre_eV": -8.45, "lower_mark_eV": -9.0, "upper_mark_eV": -5.3}, "Ge 4p": {"electrons_per_atom": 3.3, "centre_eV": -2.1, "lower_mark_eV": -4.1, "upper_mark_eV": -0.4}}, "states_at_the_fermi_level_per_eV_per_atom": 0.4, "mean_states_per_eV_per_atom_in_ranges_from_the_fermi_level": {"−1.5 to 0 eV": 0.71, "−0.3 to 0 eV": 0.49, "0 to 0.3 eV": 0.41, "0 to 1.5 eV": 0.65}, "shares_at_the_fermi_level_percent": {"Y 4d": 50, "Ge 4p": 24, "Pd 4d": 5, "the rest": 20}, "states_at_the_fermi_level_per_eV_per_atom_of_its_element": {"Y 4d": 0.4, "Pd 4d": 0.085, "Ge 4s": 0.005, "Ge 4p": 0.38}}, "ground_state": {"method": "r²SCAN", "program": "our DFT code", "energy_above_hull_meV_per_atom": 17, "magnetic_order": "none"}, "notes_on_the_results": {"notes": ["Within 1.5 eV of the Fermi level the density of states, per eV and atom and averaged over about 0.1 eV, is highest (1.04) at +0.90 eV. Within 1.5 eV of the Fermi level it is lowest (0.38) at +0.50 eV.", "The remaining notes are on the crystal's structure and ground state.", "Another structure of this formula, one from Alexandria in space group P2_1/m, lies 9 meV per atom below the crystal."]}, "run_times": {"this_property": ["Our DFT code, r²SCAN single point with density of states (4 atoms, 800 k-points, 4,860-point k-mesh for the density of states): 22 s on 16 vCPUs (AMD EPYC)."]}}